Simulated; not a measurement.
{"formula": "Y3Ru2Zn3", "space_group": "Cmcm", "property": "Bader charges", "method": {"name": "r²SCAN, with Bader's analysis of the density", "program": "our DFT code", "known_error": "In our tests on over 100 crystals, our DFT code's and VASP's mean charges of an element differed by 0.01 e in the median, and by about 0.3 e at most, in perchlorates, where our DFT code's match a calculation with all the electrons."}, "notes": ["Sites are numbered by element in the order of the structure's list, and are given only where an element's atoms differ by 0.05 e or more.", "A Bader charge is not an oxidation state: in a salt it's usually smaller, and in an alloy it also counts how the atoms share the space.", "Our own script averages the atoms' charges, and gives any maximum of the density on a bond between two like atoms of a non-metal or metalloid to those atoms.", "Electrons between the atoms, as in an electride, count as an atom's unless the density has a maximum there."], "structure": {"cell": {"a": 4.389, "b": 9.898, "c": 14.762}, "sites": [["Y", "4c", 0, 0.1228, 0.25], ["Y", "8f", 0, 0.4092, 0.1029], ["Ru", "8f", 0, 0.2882, 0.5941], ["Zn", "4c", 0, 0.8169, 0.25], ["Zn", "8f", 0, 0.1161, 0.0414]], "relaxed_in": "r²SCAN", "starting_structure": "a calculated one from the Alexandria database"}, "values": {"mean_charges_e": {"Y": 1.58, "Ru": -1.46, "Zn": -0.6}, "charges_of_unlike_sites_e": {"Zn1": -1.04, "Zn2": -0.39}, "mean_basin_volumes_Å3": {"Y": 16.8, "Ru": 25.4, "Zn": 19.7}}, "ground_state": {"method": "r²SCAN", "program": "our DFT code", "energy_above_hull_meV_per_atom": 48, "magnetic_order": "none"}, "run_times": {"this_property": ["Our DFT code, r²SCAN single point with Bader charges (16 atoms, 324 k-points): 21 s on 16 vCPUs (AMD EPYC)."]}}